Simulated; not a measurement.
{"material": "amorphous SiO₂", "defect": "Fe in place of Si", "method": "These results are calculated by density functional theory, in the hybrid HSE06 unless a key names another functional. The film is modelled by 6 periodic cells, with no surface, which were chosen from 12 for a low energy, a wide gap and few dangling bonds. First the learned potential PET-MAD-S 1.6 quenched them from the melt at about 80 K/ps, with springs to keep hot anions from pairing. r²SCAN then aged each by keeping whichever of over 100 local disturbances lowered it, and r²SCAN+rVV10 relaxed it to zero stress. Plain r²SCAN then relaxed its atoms once more. Each site is a random Si atom of a cell. The film only relaxes about the defect, and isn't melted or annealed with it, so an impurity that was there during growth may be bonded otherwise. Our plane-wave PAW DFT code relaxed each charge at fixed volume and spin, first in r²SCAN (500 eV) from distorted starts and from the neighbouring charges' structures, and then in HSE06 (450 eV) from the best of those, at the k-point (¼, ¼, ¼), with Γ too for the band edges. Spin–orbit coupling and zero-point motion are left out. Charged cells have Kumagai and Oba's correction, and vertical levels that of Gake et al., both in our own code, with the film's dielectric constants from perturbation theory in r²SCAN, at Γ in one to three of its cells.", "known_error": "In our tests, mostly on vacancies, H and main-group guests in oxides and nitrides, a site's thermodynamic level in HSE06 moved by 0.05 eV in VASP at the same structures (root mean square), by 0.2 in a cell four times as large, and by 0.2 with 60% more starts, which moved a mean of six sites by 0.1. Most hardly moved, and a few by 1 eV or more. Those starts moved HSE06's vertical levels by 0.4 eV, and formation energies in both HSE06 and r²SCAN by 0.2, apart from two sites in Si₃N₄. Where we compared them, HSE06's gaps of such cells lay from about 1.5 eV under measured ones (SiO₂ and AlN) to about 1 over (Nb₂O₅), so whether a level near an edge is in a real film's gap isn't settled.", "check_against_measurements": "In HSE06, eleven vertical levels in amorphous oxides were 0.9 eV from measured absorption, photoemission and detrapping energies (root mean square), which misses our bar of 0.6, though an absorption also has the attraction that these leave out. The error in a change was 1.2 eV, against 2.1 for predicting none. HSE06's thermodynamic levels in two silicate glasses failed against redox potentials in melts: under 80% of pairs were in order, and changes were worse than predicting none. A melt compensates each charge and these cells don't, and the errors follow the defect's charge, by about 1 eV for each unit.", "warnings": ["Some of these results are doubtful; see the notes after them."], "definitions": "A level is the Fermi level at which two relaxed charges are equal in energy, whatever barrier lies between them. A vertical level keeps the atoms of its first charge, and has no attraction between electron and hole. Each method's edges are its own highest filled and lowest empty levels of the same cell with nothing added. They can be tail states, and they and the film's own traps can lie on the miscoordinated atoms that a fast quench leaves. U is the level at which a charge gains an electron less that at which it loses one. It is given only at sites where every carrier is on or beside the defect, and the spin on the Fe changes in both steps with no bond between anions made or broken, so its mean needn't be the difference of the mean levels. A carrier counts as spread if under about half of it lies in a sphere of 15 atoms' volume. So small a cell can't hold a shallow, hydrogen-like state. A state with no unpaired electron is spin-restricted. Each method has its own state of each charge, which is the lowest that it found, except that one with a spread carrier has to be 0.7 eV lower to count, and one with a carrier trapped elsewhere 0.5 eV. Charges that weren't tried can be lower, as the film itself can trap further carriers. A bond is any contact within 0.45 Å of the covalent radii's sum that no third atom bridges at over 80°. Formation energies have the Fermi level at the method's own valence edge, and exchange atoms with bcc Fe and Si. They leave out what the glass itself gained, where undoing the defect shows a gain. If the Fe held all the change, its formal valence would be the charge plus 4. An atom's spin or share is that in its Voronoi cell.", "charges_tried": ["+1", "0", "−1", "−2"], "charges_left_out_as_too_large_for_the_cell": ["−3"], "site": "6 of 6", "place_angstrom": [1.46, 2.62, 6.36], "bonds_of_the_Si_that_was_there_in_r2scan": "O at 1.60, O at 1.61, O at 1.63, O at 1.63 Å", "the_host_cells_atoms_by_number_of_bonds_in_r2scan": {"O": {"2": 72}, "Si": {"4": 36}}, "structure_before_relaxing_made_from_the_r2scan_host": {"lattice_angstrom": [[11.895, -0.315, -0.535], [-0.315, 11.763, -0.245], [-0.535, -0.245, 11.568]], "positions_angstrom": {"O1": [7.01, 2.31, 7.44], "O2": [3.79, 7.68, 5.48], "O3": [6.27, 6.72, 5.61], "O4": [5.13, 6.77, 0.76], "O5": [3.93, 9.84, 2.13], "O6": [6.2, 2.15, 0.77], "O7": [4.77, 0.91, 2.58], "O8": [8.99, 0.63, 6.83], "O9": [10.83, 5.07, 5.82], "O10": [11.4, 1.51, 8.77], "O11": [4.18, 3.23, 3.4], "O12": [0.66, 2.2, 5.0], "O13": [10.05, 10.08, 6.47], "O14": [0.04, 6.63, 8.41], "O15": [2.13, 10.5, 0.28], "O16": [8.41, 5.44, 6.81], "O17": [2.08, 1.24, 6.97], "O18": [3.14, 10.77, 6.29], "O19": [2.69, 3.73, 0.5], "O20": [10.22, 3.77, 8.01], "O21": [8.09, 3.7, -0.16], "O22": [11.34, 9.87, 0.41], "O23": [8.19, 1.07, -0.55], "O24": [7.39, 6.51, 1.95], "O25": [7.14, 1.1, 5.07], "O26": [2.71, 5.65, 10.67], "O27": [1.07, 5.8, 0.58], "O28": [11.13, 7.71, 5.82], "O29": [10.66, 0.18, 4.89], "O30": [2.34, 1.82, 2.39], "O31": [4.39, 5.68, 4.0], "O32": [10.57, 6.44, 10.13], "O33": [2.72, 7.92, 7.86], "O34": [10.15, 0.17, 10.63], "O35": [3.76, 1.35, 0.21], "O36": [8.92, 3.07, 5.81], "O37": [5.31, 3.92, 5.64], "O38": [3.78, 5.61, 7.1], "O39": [8.96, 4.37, 2.26], "O40": [5.44, 11.28, 0.52], "O41": [9.53, -0.34, 1.28], "O42": [0.64, 4.11, 9.96], "O43": [2.88, 8.02, 0.55], "O44": [6.59, 4.36, 3.34], "O45": [10.07, 8.13, 8.19], "O46": [5.7, 10.63, 5.77], "O47": [10.46, 4.79, 0.2], "O48": [4.04, 7.93, 10.1], "O49": [5.84, 2.22, 9.77], "O50": [2.49, 10.02, 9.41], "O51": [0.55, 3.34, 7.46], "O52": [8.44, 6.0, 4.28], "O53": [2.68, 3.6, 5.96], "O54": [6.37, 9.0, 1.28], "O55": [4.45, 3.1, 7.88], "O56": [3.46, 1.0, 4.77], "O57": [0.42, 8.62, 10.13], "O58": [10.0, 2.28, 0.91], "O59": [5.52, 7.82, 3.32], "O60": [1.1, 1.72, 0.12], "O61": [11.25, 7.17, 1.14], "O62": [8.12, 10.59, 4.76], "O63": [6.15, 10.86, 3.13], "O64": [8.51, 7.96, 6.07], "O65": [1.36, 9.08, 2.39], "O66": [5.13, 0.51, 7.88], "O67": [4.7, 9.65, 8.07], "O68": [0.16, 11.23, 9.79], "O69": [-0.16, 0.5, 3.05], "O70": [0.94, 11.39, 4.85], "O71": [10.65, 9.41, 2.6], "O72": [1.41, 6.48, 6.14], "Si73": [6.69, 2.12, 11.11], "Si74": [2.58, 0.16, 5.86], "Si75": [11.22, 7.31, 8.96], "Si76": [-0.22, 8.99, 2.05], "Si77": [2.59, 9.38, 1.37], "Si78": [11.45, 6.03, 0.0], "Si79": [4.05, 4.07, 6.67], "Si80": [5.48, 10.26, 1.8], "Si81": [9.93, 8.48, 6.62], "Si82": [5.12, 0.99, 1.01], "Si83": [1.14, 10.05, 10.3], "Si84": [6.65, 11.24, 4.6], "Si85": [9.39, 3.79, 0.82], "Si86": [8.01, 1.81, 6.27], "Si87": [10.57, 10.74, 1.59], "Si88": [7.88, 6.53, 5.71], "Si89": [9.61, 0.86, 0.18], "Si90": [4.62, 10.83, 6.95], "Si91": [1.51, 4.69, 11.2], "Si92": [9.32, 11.23, 5.64], "Si93": [5.01, 7.03, 4.63], "Si94": [6.11, 7.49, 1.82], "Si95": [2.91, 6.91, 6.63], "Si96": [7.85, 5.31, 2.94], "Si97": [2.47, 2.16, 0.8], "Si98": [-0.25, 3.35, 8.85], "Si99": [0.13, 0.71, 4.62], "Si100": [9.59, 4.33, 6.61], "Si101": [5.17, 4.27, 4.07], "Si102": [5.61, 2.02, 8.21], "Si103": [-0.3, 0.79, 10.53], "Si104": [3.52, 8.88, 8.88], "Si105": [3.64, 1.73, 3.36], "Si106": [3.45, 6.96, 11.27], "Si107": [-0.07, 6.61, 6.78], "Fe108": [1.46, 2.62, 6.36]}}, "gap_in_hse06_ev": 7.48, "gap_in_r2scan_ev": 6.37, "levels": [{"charges": "+1/0", "above_valence_edge_in_hse06_ev": 0.61, "below_conduction_edge_in_hse06_ev": 6.87, "above_valence_edge_in_r2scan_ev": 0.4}, {"charges": "0/−1", "above_valence_edge_in_hse06_ev": 2.36, "below_conduction_edge_in_hse06_ev": 5.13, "above_valence_edge_in_r2scan_ev": 2.12}, {"charges": "−1/−2", "above_valence_edge_in_hse06_ev": 7.02, "below_conduction_edge_in_hse06_ev": 0.46, "above_valence_edge_in_r2scan_ev": 6.41}], "vertical_levels": [{"from_charge": "+1", "to_charge": "0", "above_valence_edge_in_hse06_ev": 1.85, "below_conduction_edge_in_hse06_ev": 5.63}, {"from_charge": "0", "to_charge": "+1", "above_valence_edge_in_hse06_ev": -0.39, "below_conduction_edge_in_hse06_ev": 7.87, "notes_on_hse06": ["Here it lies within the valence band."]}, {"from_charge": "0", "to_charge": "−1", "above_valence_edge_in_hse06_ev": 3.71, "below_conduction_edge_in_hse06_ev": 3.77}, {"from_charge": "−1", "to_charge": "0", "above_valence_edge_in_hse06_ev": 1.25, "below_conduction_edge_in_hse06_ev": 6.24}, {"from_charge": "−1", "to_charge": "−2", "above_valence_edge_in_hse06_ev": 8.29, "below_conduction_edge_in_hse06_ev": -0.81, "notes_on_hse06": ["Here it lies within the conduction band."]}, {"from_charge": "−2", "to_charge": "−1", "above_valence_edge_in_hse06_ev": 5.76, "below_conduction_edge_in_hse06_ev": 1.73}], "u_by_charge_in_hse06_ev": {"0": 1.74, "−1": 4.67}, "states_in_hse06": [{"charge": "+1", "unpaired_electrons": 3, "carriers": "on or beside the defect", "lowest_of_the_charges_tried_at_fermi_levels": "below 0.61 eV", "formation_energy_in_r2scan_ev": 5.87, "correction_included_in_hse06_ev": 0.47, "bonds_of_the_added_Fe": "O at 1.68, O at 1.69, O at 1.69, O at 1.71 Å", "atoms_with_most_spin": [{"atom": "Fe108", "spin": 2.62}, {"atom": "O51", "spin": 0.17, "from_the_added_atom_angstrom": 1.7, "bonds": "Si at 1.67, Fe at 1.69 Å"}], "other_minima": [{"uncorrected_energy_over_this_in_hse06_ev": 0.25, "unpaired_electrons": 5}, {"uncorrected_energy_over_this_in_hse06_ev": 0.44, "unpaired_electrons": 5}, {"uncorrected_energy_over_this_in_hse06_ev": 0.5, "unpaired_electrons": 1}, {"uncorrected_energy_over_this_in_hse06_ev": 0.51, "unpaired_electrons": 5}], "unpaired_electrons_tried_in_either_method": [1, 3, 5], "starts": {"HSE06": 9, "r²SCAN": 17}, "largest_force_ev_per_angstrom": 0.026, "relaxed_positions_of_atoms_that_moved_over_0.15_angstrom": {"O10": [11.53, 1.54, 8.7], "O12": [0.56, 2.1, 4.89], "O17": [1.95, 1.24, 6.88], "O41": [9.51, -0.38, 1.13], "O42": [0.6, 4.16, 10.1], "O51": [0.75, 3.59, 7.59], "Si87": [10.5, 10.67, 1.47], "Si99": [0.06, 0.54, 4.53], "Fe108": [1.34, 2.7, 6.28]}}, {"charge": "0", "unpaired_electrons": 4, "carriers": "on or beside the defect", "lowest_of_the_charges_tried_at_fermi_levels": "above 0.61 eV and below 2.36 eV", "formation_energy_in_r2scan_ev": 6.27, "bonds_of_the_added_Fe": "O at 1.74, O at 1.75, O at 1.75, O at 1.79 Å", "atoms_with_most_spin": [{"atom": "Fe108", "spin": 3.45}, {"atom": "O53", "spin": 0.24, "from_the_added_atom_angstrom": 1.8, "bonds": "Si at 1.61, Fe at 1.79 Å"}, {"atom": "O51", "spin": 0.14, "from_the_added_atom_angstrom": 1.7, "bonds": "Si at 1.61, Fe at 1.74 Å"}], "unpaired_electrons_tried_in_either_method": [0, 2, 4], "starts": {"HSE06": 1, "r²SCAN": 12}, "largest_force_ev_per_angstrom": 0.019, "relaxed_positions_of_atoms_that_moved_over_0.15_angstrom": {"O12": [0.68, 2.09, 4.76], "O17": [1.86, 1.11, 6.92], "O22": [11.25, 9.74, 0.35], "O42": [0.52, 4.15, 10.15], "O51": [0.67, 3.52, 7.65], "O53": [2.75, 3.65, 5.81], "O69": [-0.23, 0.39, 2.94], "O70": [1.0, 11.29, 4.68], "Si87": [10.48, 10.64, 1.5], "Si99": [0.14, 0.57, 4.49]}}, {"charge": "−1", "unpaired_electrons": 5, "carriers": "on or beside the defect", "lowest_of_the_charges_tried_at_fermi_levels": "above 2.36 eV and below 7.02 eV", "formation_energy_in_r2scan_ev": 8.39, "correction_included_in_hse06_ev": 0.35, "bonds_of_the_added_Fe": "O at 1.82, O at 1.83, O at 1.86, O at 1.86 Å", "atoms_with_most_spin": [{"atom": "Fe108", "spin": 4.22}, {"atom": "O17", "spin": 0.19, "from_the_added_atom_angstrom": 1.9, "bonds": "Si at 1.59, Fe at 1.86 Å"}, {"atom": "O12", "spin": 0.17, "from_the_added_atom_angstrom": 1.9, "bonds": "Si at 1.59, Fe at 1.86 Å"}, {"atom": "O53", "spin": 0.17, "from_the_added_atom_angstrom": 1.8, "bonds": "Si at 1.58, Fe at 1.83 Å"}], "unpaired_electrons_tried_in_either_method": [1, 3, 5], "starts": {"HSE06": 1, "r²SCAN": 17}, "largest_force_ev_per_angstrom": 0.011, "relaxed_positions_of_atoms_that_moved_over_0.15_angstrom": {"O11": [4.36, 3.16, 3.43], "O12": [0.52, 2.19, 4.76], "O20": [10.1, 3.82, 8.1], "O22": [11.24, 9.71, 0.37], "O27": [1.1, 5.86, 0.73], "O29": [10.64, 0.01, 4.7], "O37": [5.48, 4.02, 5.67], "O42": [0.45, 4.19, 10.19], "O51": [0.56, 3.64, 7.65], "O53": [2.89, 3.69, 5.8], "O61": [11.16, 7.07, 1.24], "O69": [-0.13, 0.37, 2.9], "Si98": [-0.32, 3.47, 8.95], "Fe108": [1.39, 2.76, 6.3]}}, {"charge": "−2", "unpaired_electrons": 4, "carriers": "on or beside the defect", "lowest_of_the_charges_tried_at_fermi_levels": "above 7.02 eV", "formation_energy_in_r2scan_ev": 14.8, "correction_included_in_hse06_ev": 1.56, "bonds_of_the_added_Fe": "O at 1.91, O at 1.92, O at 1.98, O at 2.04 Å", "atoms_with_most_spin": [{"atom": "Fe108", "spin": 3.67}], "unpaired_electrons_tried_in_either_method": [0, 2, 4], "starts": {"HSE06": 1, "r²SCAN": 15}, "largest_force_ev_per_angstrom": 0.018, "relaxed_positions_of_atoms_that_moved_over_0.15_angstrom": {"O1": [7.08, 2.15, 7.48], "O8": [9.13, 0.6, 6.71], "O11": [4.43, 3.15, 3.37], "O12": [0.42, 2.23, 4.6], "O17": [1.89, 1.16, 7.02], "O22": [11.21, 9.67, 0.32], "O27": [1.1, 5.9, 0.8], "O29": [10.63, -0.04, 4.61], "O31": [4.52, 5.64, 3.91], "O37": [5.51, 4.03, 5.67], "O42": [0.36, 4.22, 10.31], "O51": [0.74, 3.87, 7.78], "O53": [2.92, 3.74, 5.66], "O61": [11.12, 7.06, 1.26], "O69": [-0.14, 0.35, 2.82], "O70": [0.98, 11.43, 4.66], "Si74": [2.46, 0.26, 5.89], "Si87": [10.51, 10.63, 1.48], "Si91": [1.46, 4.76, 11.34], "Si92": [9.37, 11.16, 5.51], "Si98": [-0.23, 3.54, 8.95], "Si99": [0.13, 0.71, 4.4], "Fe108": [1.21, 2.9, 6.2]}}], "notes_on_the_results": {"warnings": ["HSE06 often shares a hole between two O in silica, as at five of our six sites of Al there, where spin resonance finds it on one."]}}